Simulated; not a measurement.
{"formula": "Cu2V7S12", "space_group": "P-1", "property": "relaxed structure and formation energy", "method": {"name": "r²SCAN", "program": "dft", "known_error": "On magnetic metals in our tests, it missed measured formation enthalpies by 0.08 eV per atom and volumes by 2% on average. Its competing phases and elements may have used any of our builds. Put on one zero, their energies agreed within 0.13 meV per atom in nine of ten, but about one magnetic run in fifty ended in another state."}, "notes": ["A learned potential took the relaxation's first steps, and DFT finished it. No distortion of lower symmetry was looked for, except any that an order of spins or orbitals brings, so the crystal may be unstable against one.", "The hull is built from a list of measured and predicted phases of these elements, in the same method. Most of those were relaxed by a learned potential and then loosely by DFT, which in a few left the potential's cell as it was.", "In our tests the cohesive energies of 22 transition metals missed by 0.4 eV per atom on average, and a compound carries its elements' errors in proportion.", "The states at the Fermi level are averaged over about 0.1 eV.", "A label such as V1 counts that element's sites, in the structure's order.", "The formation energy is relative to fcc Cu, bcc V and orthorhombic S₈.", "Without a U, r²SCAN can turn an insulating sulfide or selenide with moments into a metal, as r²SCAN did GaV₄S₈ in our tests, though most such metals had no gap in HSE06 either.", "r²SCAN can give a metal moments that are too large, or that the real one lacks, and can choose the wrong order.", "r²SCAN's large moments on V made several metals' volumes over 5% too large in our tests."], "values": {"formation_energy_eV_per_atom": -1.068, "energy_above_hull_meV_per_atom": 45, "cohesive_energy_eV_per_atom": 4.68, "band_gap_eV": 0.0, "states_at_fermi_level_per_eV_per_atom": 0.2, "unenhanced_sommerfeld_coefficient_mJ_per_K2_per_mol_of_atoms": 0.48, "density_g_per_cm3": 4.15, "volume_Å3_per_atom": 16.56, "magnetic_order": "ferromagnetic", "kind_of_order_is_decided_in_this_method": true, "net_moment_μB_per_formula_unit": 13.0, "dimensions_of_bonding": 3, "is_polar": false, "nearest_neighbours_Å": {"V–S": 2.33, "Cu–S": 2.38}, "neighbours": {"Cu": "6 S at 2.38 to 2.62 Å and 2 V at 2.90 and 2.92 Å [CuS₆ octahedron, angles 86 to 95°]", "V1": "6 S (2 at 2.41, 2 at 2.47 and 2 at 2.49 Å) and 2 V at 2.97 Å [VS₆ octahedron, angles 87 to 93°]", "V2": "6 S at 2.37 to 2.49 Å and 3 V (1 at 2.97, 1 at 3.11 and 1 at 3.15 Å) [VS₆ octahedron, angles 82 to 97°]", "V3 and V4": "6 S at 2.33 to 2.55 Å, 1 Cu at 2.90 to 2.92 Å and 2 V at 3.04 to 3.11 Å [VS₆ octahedron, angles 80 to 99°]", "S1 and S4": "4 V at 2.47 to 2.55 Å and 1 Cu at 2.51 to 2.62 Å", "S2 and S6": "3 V at 2.33 to 2.38 Å and 1 Cu at 2.38 to 2.42 Å", "S3": "4 V at 2.37 to 2.41 Å", "S5": "3 V (1 at 2.42, 1 at 2.47 and 1 at 2.48 Å) and 2 Cu at 2.45 and 2.50 Å"}, "shortest_distances_of_other_pairs_Å": {"Cu–Cu": 3.39}, "lowest_mixture_of_other_formulas": [{"formula": "V5S8", "space_group": "C2/m", "share_of_atoms": 0.413, "formation_energy_eV_per_atom": -1.2, "structure_is_from": "the Materials Project"}, {"formula": "V3S4", "space_group": "C2/m", "share_of_atoms": 0.333, "formation_energy_eV_per_atom": -1.304, "structure_is_from": "the Materials Project"}, {"formula": "Cu3VS4", "space_group": "P-43m", "share_of_atoms": 0.254, "formation_energy_eV_per_atom": -0.718, "structure_is_from": "the Materials Project"}], "energy_above_that_mixture_meV_per_atom": 45}, "structure": {"cell": {"a": 6.838, "b": 6.654, "c": 8.219, "alpha": 105, "beta": 88.14, "gamma": 105.5}, "sites": [["Cu", "2i", 0.3317, 0.3374, 0.3425], ["V", "1a", 0, 0, 0], ["V", "2i", 0.0671, 0.3592, 0.8339], ["V", "2i", 0.2735, 0.9794, 0.4956], ["V", "2i", 0.3982, 0.6886, 0.1775], ["S", "2i", 0.013, 0.0346, 0.3084], ["S", "2i", 0.1509, 0.604, 0.369], ["S", "2i", 0.1855, 0.7321, 0.9715], ["S", "2i", 0.3134, 0.296, 0.0171], ["S", "2i", 0.3474, 0.3684, 0.6451], ["S", "2i", 0.4831, 0.9334, 0.698]], "relaxed_in": "r²SCAN", "before_relaxation": {"source": "a calculated one from the Alexandria database", "space_group": "P-1", "cell": {"a": 6.671, "b": 6.706, "c": 8.026, "alpha": 107.77, "beta": 90, "gamma": 106.65}, "sites": [["Cu", "2i", 0.3341, 0.3337, 0.3361], ["V", "1a", 0, 0, 0], ["V", "2i", 0.0512, 0.3593, 0.8455], ["V", "2i", 0.2844, 0.975, 0.4881], ["V", "2i", 0.3851, 0.6906, 0.1807], ["S", "2i", 0.0081, 0.0296, 0.3118], ["S", "2i", 0.1443, 0.5968, 0.3729], ["S", "2i", 0.1895, 0.7401, 0.963], ["S", "2i", 0.3188, 0.299, 0.0141], ["S", "2i", 0.3426, 0.3637, 0.6504], ["S", "2i", 0.4771, 0.9304, 0.7049]]}}, "notes_on_the_results": {"notes": ["Through its 6 S, Cu shares faces with 2 V, edges with 1 Cu and 1 V, and corners with 12 V. Through its 6 S, each V shares faces with 0 to 1 Cu and 0 to 2 V, edges with 0 to 2 Cu and 0 to 6 V, and corners with 0 to 5 Cu and 1 to 12 V (V–S–V 127 to 131°).", "No other structure of this formula was found to lie lower.", "It has no gap, as the valence and conduction bands overlap, by at least 0.24 eV."]}, "run_times": {"relaxation_and_ground_state": ["The learned potential PET-OMat, first guess at the structure, which DFT may not use (21 atoms): 9 s on 4 vCPUs (AMD EPYC).", "r²SCAN single point (21 atoms, 36 k-points, spin-polarised): 3.2 min on 16 vCPUs (AMD EPYC).", "r²SCAN relaxation, 10 runs (spin-polarised): from 62 s (21 atoms, 120 k-points, 8 steps) to 8.1 min (21 atoms, 140 k-points, 21 steps) on 16 vCPUs, summing to 28 min.", "r²SCAN single point, 81 runs: from 9 s (21 atoms, 140 k-points, light settings) to 2.8 min (21 atoms, 280 k-points, spin-polarised) on 16 vCPUs, summing to 68 min.", "r²SCAN single point with band energies, 4 runs (21 atoms, 280 k-points, spin-polarised): from 45 s (bands at 45 k-points) to 4.0 min (bands at 370 k-points) on 16 vCPUs, summing to 6.5 min.", "Together these used 28 vCPU-hours."]}}